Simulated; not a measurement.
{"subject": "Diffusion of one F adatom on Ir(110)", "series": ["Adatoms on Ir(110), in which the adatom changes", "F adatoms on metals' fcc (110) faces, in which the substrate's metal changes"], "substrate": "The cell has Ir₈₄ and one adatom, in 10.83 × 11.49 Å at 90°, and is 23.6 Å high. It was cut from the fcc crystal (a = 3.830 Å in PBEsol), with close-packed rows along x, and its lowest 36 atoms are held. The clean slab was relaxed in each semilocal method, also from one random shake, which found nothing lower by over 0.02 eV. No other reconstruction was tried, whatever the real face does.", "method": {"PBEsol": "Plane-wave PAW in the DFT code, with a cutoff of 510 eV (the middle of a smooth one), 3 × 3 k-points centred on Γ, Gaussian smearing of 0.15 eV extrapolated to zero, and a dipole correction. Sites and saddles were run without spin, unless a test of each found a lower magnetic state. Each site and saddle is converged to 0.03 eV/Å on DFT's own forces, and each saddle's DFT curvature along its path is negative or nearly zero, unless a doubt says otherwise. Forces had an SCF tolerance of 1e-6 eV an atom, which is looser than the default. Each energy had the default, and the program's search for lower electronic states. In a magnetic slab that search keeps the order of the slab's moments.", "r²SCAN+rVV10": "Converged in the same way at its own lattice constant (+0.1%), with a cutoff of 570 eV. Its points began at PBEsol's, and it had no search of its own for other sites or paths.", "RPBE": "Converged in the same way at its own lattice constant (+1.5%), with a cutoff of 510 eV. Its points began at PBEsol's, and it had no search of its own for other sites or paths.", "search": "The learned potential PET-MAD-S v1.6.0 and then PET-OMAD-S v1.0.0, corrected to this case's 42 PBEsol points, proposed the structures. From 9 unlike places it found 3 sites and traced 5 paths between sites. Exchange with the surface's atoms isn't covered. Every energy here is DFT's, but which sites a saddle joins, and the stability of each point in other directions, rest on that corrected potential.", "left_out": "The energies have no zero-point or thermal part, and no spin–orbit coupling. The cell is neutral, and the surface has no defects but those named."}, "known_errors": ["Against 87 measured barriers on flat faces, mostly of metals, r²SCAN+rVV10's median error is 26% (0.08 eV), more often too high than too low, which misses our mark of 20%. Between cases that share an adatom or a substrate and differ by over 0.1 eV, it has the right order in 169 of 186 pairs, with a mean error of 47% of the mean difference. The measurements have errors too, and those of different laboratories sometimes differ severalfold. On the 67 that all three have, the median errors are 25% in r²SCAN+rVV10, 26% in PBEsol and 19% in RPBE.", "Against 26 measured adsorption energies of metal atoms, nearly all on metals, r²SCAN+rVV10's median error is 26% (0.53 eV; always guessing the measured median gives 15%), and it binds too strongly in 21. That misses our mark of 10%.", "A harder search from other starts, begun on another potential, was made for 24 random cases of this sort. It changed none of 31 barriers by over 0.03 eV, and 2 more had a value in only one of the searches. Rearranged structures are only met by chance, and it met one over 0.1 eV below the usual search's lowest in 1 of those cases. In one its lowest site was 1.6 eV (20%) higher.", "In 15 random cases on flat metals, two more layers with a finer k-mesh and more vacuum changed barriers by a mean of 0.01 eV (2% of their mean size) and at most 0.03 eV, and adsorption energies by a mean of 0.04 eV (1% or less of their mean size) and at most 0.14 eV. In 1 case the larger cell gave no barrier. In one more the two cells' lowest sites were unlike structures, 2.8 eV apart.", "In 11 random cases on flat metals, a wider cell changed barriers by a mean of 0.01 eV (3% of their mean size) and at most 0.07 eV, and adsorption energies by a mean of 0.04 eV (1% of their mean size) and at most 0.11 eV. In one more the two cells' lowest sites were unlike structures, 1.1 eV apart."], "meanings": "An adsorption energy is from the clean slab and the free atom, and is negative where the atom binds. A barrier for hopping is the highest saddle on the lowest route that was found from the adatom's lowest site to a copy of it, less that site's energy. A structure counts as rearranged, and not as a site, if an atom of the slab has left its place, or if the adatom lies over 2 Å below where it would touch the slab from above (by covalent radii).", "doubts": ["Some of these results are doubtful; see the notes after them."], "energies_eV": {"barrier for hopping, in the easiest direction": {"PBEsol": 0.205, "r²SCAN+rVV10": 0.202, "RPBE": 0.266}, "barrier for hopping, in any other direction": {"PBEsol": 0.265, "r²SCAN+rVV10": 0.23, "RPBE": 0.365}, "adsorption energy": {"PBEsol": -4.264, "r²SCAN+rVV10": -3.974, "RPBE": -3.69}}, "agreement_between_methods": ["The barrier for hopping spans 0.064 eV among these 3 methods, or 29% of their mean size.", "The adsorption energy spans 0.574 eV among these 3 methods, or 14% of their mean size.", "In r²SCAN+rVV10 the saddle that is given here for another direction is the lower one, so there it gives the easiest direction's barrier.", "They agree on the sign of each energy that more than one of them gives."], "rates_per_second": {"about": "At 25, 100, 250 and 400 °C, for crossing one copy of that saddle from the site that its barrier counts from, by transition-state theory with no tunnelling or recrossing. Every method takes PBEsol's prefactors, which treat the adatom alone, on a held slab, as a quantum harmonic oscillator. The prefactors haven't been checked against measurements, and an error of 0.1 eV in a barrier changes a rate 49-fold at 25 °C and 5.6-fold at 400 °C.", "hopping, in the easiest direction": {"prefactor": "4.4e12, 4.3e12, 4.1e12, 4.1e12 (from vibrations of 2.0, 3.3 and 16.0 THz at the site, and 2.1 and 12.8 THz across the saddle)", "PBEsol": "1.5e9, 7.3e9, 4.4e10, 1.2e11", "r²SCAN+rVV10": "1.7e9, 8.0e9, 4.7e10, 1.2e11", "RPBE": "1.4e8, 1.1e9, 1.1e10, 4.1e10", "fastest_over_slowest": "12, 7.3, 4.1, 3"}, "hopping, in any other direction": {"prefactor": "2.6e12, 2.4e12, 2.3e12, 2.3e12 (from vibrations of 2.0, 3.3 and 16.0 THz at the site, and 5.2 and 9.4 THz across the saddle)", "PBEsol": "8.5e7, 6.4e8, 6.5e9, 2.3e10", "r²SCAN+rVV10": "3.3e8, 1.9e9, 1.4e10, 4.3e10", "RPBE": "1.7e6, 2.8e7, 7.0e8, 4.2e9", "fastest_over_slowest": "1.9e2, 67, 20, 10"}}, "routes_in_PBEsol": {"barrier for hopping, in the easiest direction": "The route runs along the close-packed rows. On the corrected potential the route has 2 moves, of 1.5 and 1.5 Å, and advances by (-2.7, 0.0) Å.", "barrier for hopping, in any other direction": "The route runs across the close-packed rows. On the corrected potential the route has 3 moves, of 0.7, 0.5 and 2.6 Å, and advances by (0.0, -3.8) Å."}, "sites_and_saddles_in_PBEsol": {"lowest site": {"place": "0.5 Å from the site atop an atom", "nearest_neighbours_A": "1 Ir at 1.92", "height_over_the_clean_slab's_outermost_atom_A": 1.91, "most_displaced_atom_of_the_slab": "Ir, by 0.10 Å", "adatom's_Bader_charge_e": -0.56, "adatom's_Hirshfeld_moment_muB": 0.0, "change_in_the_work_function_eV": 0.29, "atoms_around_the_adatom_A": "F 0.00 0.00 0.00; Ir 0.00 0.60 -1.82; Ir -2.75 0.55 -1.92; Ir 2.75 0.55 -1.92; Ir -1.35 -1.36 -3.08; Ir 1.35 -1.36 -3.08; Ir 0.00 -3.28 -1.92; Ir -1.35 2.44 -3.08; Ir 1.35 2.44 -3.08"}, "saddle of the hop in the easiest direction": {"energy_over_the_lowest_site_eV": 0.205, "place": "0.3 Å from a short bridge, on a row", "nearest_neighbours_A": "1 Ir at 2.01", "height_over_the_clean_slab's_outermost_atom_A": 1.77, "most_displaced_atom_of_the_slab": "Ir, by 0.06 Å", "adatom's_Bader_charge_e": -0.58, "adatom's_Hirshfeld_moment_muB": 0.0, "change_in_the_work_function_eV": 0.24, "adatom's_rough_share_of_the_motion_along_the_path": 0.96, "atoms_around_the_adatom_A": "F 0.00 0.00 0.00; Ir 1.06 0.00 -1.71; Ir -1.68 0.00 -1.74; Ir -0.31 -1.92 -2.97; Ir -0.31 1.92 -2.97; Ir 3.78 0.00 -1.77"}, "saddle of the hop in another direction": {"energy_over_the_lowest_site_eV": 0.265, "place": "a long bridge, in the trough", "nearest_neighbours_A": "2 Ir at 2.21", "height_over_the_clean_slab's_outermost_atom_A": 1.33, "most_displaced_atom_of_the_slab": "Ir, by 0.12 Å", "adatom's_Bader_charge_e": -0.6, "adatom's_Hirshfeld_moment_muB": 0.0, "change_in_the_work_function_eV": 0.14, "adatom's_rough_share_of_the_motion_along_the_path": 0.98, "atoms_around_the_adatom_A": "F 0.00 0.00 0.00; Ir 0.00 -1.80 -1.27; Ir 0.00 1.81 -1.28; Ir 1.39 0.00 -2.60; Ir -1.39 0.00 -2.60; Ir 2.73 -1.90 -1.34; Ir -2.73 -1.90 -1.34; Ir 2.73 1.90 -1.34; Ir -2.73 1.90 -1.34"}, "other site 1": {"energy_over_the_lowest_site_eV": 0.018, "place": "the site atop an atom", "nearest_neighbours_A": "1 Ir at 1.92", "height_over_the_clean_slab's_outermost_atom_A": 2.01, "most_displaced_atom_of_the_slab": "Ir, by 0.10 Å", "adatom's_Bader_charge_e": -0.56, "adatom's_Hirshfeld_moment_muB": 0.0, "change_in_the_work_function_eV": 0.32, "atoms_around_the_adatom_A": "F 0.00 0.00 0.00; Ir 0.00 0.12 -1.91; Ir 2.75 0.10 -2.02; Ir -2.76 0.10 -2.02; Ir 1.35 -1.80 -3.18; Ir -1.35 -1.80 -3.18; Ir 1.35 2.00 -3.18; Ir -1.35 2.00 -3.18"}, "other site 2": {"energy_over_the_lowest_site_eV": 0.186, "place": "a short bridge, on a row", "nearest_neighbours_A": "1 Ir at 2.13, 1 Ir at 2.14", "height_over_the_clean_slab's_outermost_atom_A": 1.68, "most_displaced_atom_of_the_slab": "Ir, by 0.05 Å", "adatom's_Bader_charge_e": -0.58, "adatom's_Hirshfeld_moment_muB": 0.0, "change_in_the_work_function_eV": 0.2, "atoms_around_the_adatom_A": "F 0.00 0.00 0.00; Ir 1.37 0.00 -1.64; Ir -1.37 0.00 -1.64; Ir 0.00 1.92 -2.89; Ir 0.00 -1.93 -2.89; Ir 2.71 1.91 -2.85; Ir 2.71 -1.91 -2.85; Ir -2.71 1.91 -2.85; Ir -2.71 -1.91 -2.85; Ir 1.35 3.83 -1.69; Ir -1.36 3.83 -1.69; Ir 1.35 -3.83 -1.69; Ir -1.36 -3.83 -1.69; Ir 4.08 0.00 -1.69; Ir -4.08 0.00 -1.69"}}, "clean_surface": {"work_function_eV": {"PBEsol": 5.07, "r²SCAN+rVV10": 5.05, "RPBE": 4.83}, "top_layer's_d_band_centre_from_the_Fermi_level_eV": {"PBEsol": {"Ir": -2.09}}, "largest_Hirshfeld_moment_of_an_atom_muB": {"PBEsol": 0.0, "r²SCAN+rVV10": 0.41, "RPBE": 0.0}}, "free_atom": {"moment_muB": {"PBEsol": 1.0, "r²SCAN+rVV10": 1.0, "RPBE": 1.0}}, "notes_on_the_results": {"doubts": ["At the saddle of the hop in another direction the curvature along the estimated path is +0.26 eV/Å² in PBEsol, so it may be a shallow dip beside a slightly higher saddle.", "For the lowest site, saddle of the hop in the easiest direction, saddle of the hop in another direction, other site 1, other site 2 and clean slab, the program warned in r²SCAN+rVV10 that it couldn't confirm the electronic state as the lowest.", "The clean slab is magnetic in r²SCAN+rVV10 (up to 0.41 μB on an atom), but not in PBEsol and RPBE. That magnetism may be an error of the functional, which its values then carry."]}, "run_times": ["r²SCAN+rVV10 relaxation of a bulk metal in the DFT code (1 atoms): 12 s on 8 vCPUs (AMD EPYC).", "r²SCAN+rVV10 relaxation of a clean slab (84 atoms): 2,723 s on 16 vCPUs (AMD EPYC).", "PBEsol relaxation of a bulk metal in the DFT code (1 atoms): 8 s on 8 vCPUs (AMD EPYC).", "PBEsol relaxation of a clean slab, 2 runs (84 atoms): 101 to 340 s each on 16 vCPUs (AMD EPYC).", "search for sites and paths on the learned potential PET-MAD-S v1.6.0 (85 atoms): 190 s on 8 vCPUs (AMD EPYC).", "PBEsol single points that steer the search in the DFT code, 2 runs (85 atoms): 16 to 17 s each on one H100.", "search for sites and paths on the learned potential PET-OMAD-S v1.0.0, corrected to the DFT points so far, 5 runs (85 atoms): 126 to 274 s each on 8 vCPUs (AMD EPYC, Intel Xeon).", "PBEsol points that settle a minimum, and its search for lower states, in the DFT code, 3 runs (85 atoms): 39 to 48 s each on one H100.", "PBEsol points that settle a saddle, and its search for lower states, in the DFT code, 3 runs (85 atoms): 55 to 87 s each on one H100.", "PBEsol single point of a clean slab, with the search for lower states, in the DFT code (84 atoms): 38 s on one H100.", "PBEsol states of a free atom in the DFT code (1 atoms): 11 s on 8 vCPUs (AMD EPYC).", "PBEsol single points for the adatom's vibrations in the DFT code, 3 runs (85 atoms): 23 to 27 s each on one H100.", "r²SCAN+rVV10 single point of a clean slab, with the search for lower states, in the DFT code (84 atoms): 2,561 s on 16 vCPUs (AMD EPYC).", "r²SCAN+rVV10 states of a free atom in the DFT code (1 atoms): 36 s on 8 vCPUs (AMD EPYC).", "r²SCAN+rVV10 points that settle a saddle, and its search for lower states, in the DFT code, 2 runs (85 atoms): 117 to 141 s each on one H100.", "r²SCAN+rVV10 points that settle a minimum, and its search for lower states, in the DFT code, 3 runs (85 atoms): 90 to 150 s each on one H100.", "RPBE relaxation of a bulk metal in the DFT code (1 atoms): 9 s on 8 vCPUs (AMD EPYC).", "RPBE relaxation of a clean slab, 2 runs (84 atoms): 121 to 388 s each on 16 vCPUs (AMD EPYC).", "RPBE single point of a clean slab, with the search for lower states, in the DFT code (84 atoms): 30 s on one H100.", "RPBE states of a free atom in the DFT code (1 atoms): 22 s on 8 vCPUs (AMD EPYC 9755).", "RPBE points that settle a saddle, and its search for lower states, in the DFT code, 2 runs (85 atoms): 49 to 59 s each on one H100.", "RPBE points that settle a minimum, and its search for lower states, in the DFT code, 3 runs (85 atoms): 34 to 55 s each on one H100."]}